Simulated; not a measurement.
{"series": "On AlN(0001), with three F for every four top Al atoms, one Al atom takes 1 of an anionic ligand in exchange for the surface's halide", "what_changes": "the ligand", "about": "These values are gathered from the members' own records, and the series may have further members that aren't given here. A pair of members is compared in the methods that have both. The methods disagree on it if two put it in opposite orders, each by more than any stated margin, and it's otherwise too close to tell if one is within that margin. Signs are counted likewise. A percentage is null where the mean size is within the margin. Agreement between methods doesn't show that they're right.", "quantities": [{"quantity": "the energy to take up the last ligand from its acid, in eV", "methods_and_checks": ["A model of a step in thermal atomic layer etching. Materials and reagents are varied systematically, so this pair needn't be a known or workable etch. Each value is the energy of its equation's right side less the left, so a large positive one is a very unfavourable step. What isn't in square brackets is a gas. Each gas is the one written molecule, though some would condense or form dimers, as those of Al and Ga do strongly. Plane-wave PAW DFT, with no zero-point terms. Learned potentials proposed the structures, r²SCAN+rVV10 converged them, and any other method is a single point on those. RPBE has no dispersion term, so can put a state that dispersion binds, as it does a large adsorbed molecule, far too high. This sort missed our check against the temperatures at which chlorosilanes and TiCl₄ begin to etch fluoride powders, which tests only an order. Over 17 cases, the energy of an atom's whole removal from one flat face in r²SCAN+rVV10 put 28 of 38 like pairs (74%) in the measured order, where the mark was 75% and chance gives 50%. Those cases rest on seven slabs, and no other ligand or sort of surface was tested. With two or more ligands on the atom, one search alone can miss a far lower form. "], "members": [{"member": "Cl", "note": "[surface] + HCl → [Al with 1 Cl] + HF. With 1 Cl, 5 of the surface's own F have gone to new sites, and that state's energy includes this, on which the methods can differ much. Its own record lists a doubt.", "r²SCAN+rVV10": -0.02, "HSE06-D3(BJ)": -0.22, "rev-vdW-DF2": -0.02, "RPBE": 0.12, "ωB97M-V": -0.07}, {"member": "C₂H₅", "note": "[surface] + C₂H₆ → [Al with 1 C₂H₅] + HF. With 1 C₂H₅, 6 of the surface's own F have gone to new sites, and that state's energy includes this, on which the methods can differ much. Its own record lists a doubt.", "r²SCAN+rVV10": 1.69, "HSE06-D3(BJ)": 1.39, "rev-vdW-DF2": 1.75, "RPBE": 2.12, "ωB97M-V": 1.72}, {"member": "HCOO", "note": "[surface] + HCOOH → [Al with 1 HCOO] + HF. With 1 HCOO, 5 of the surface's own F have gone to new sites, and that state's energy includes this, on which the methods can differ much. Its own record lists a doubt.", "r²SCAN+rVV10": -1.58, "HSE06-D3(BJ)": -1.69, "rev-vdW-DF2": -1.31, "RPBE": -0.89, "ωB97M-V": -1.53}, {"member": "OCH₃", "note": "[surface] + CH₃OH → [Al with 1 OCH₃] + HF. With 1 OCH₃, 6 of the surface's own F have gone to new sites, and that state's energy includes this, on which the methods can differ much. Its own record lists a doubt.", "r²SCAN+rVV10": -0.2, "HSE06-D3(BJ)": -0.39, "rev-vdW-DF2": -0.16, "RPBE": -0.03, "ωB97M-V": -0.11}, {"member": "acac", "note": "[surface] + Hacac → [Al with 1 acac] + HF. With 1 acac, 7 of the surface's own F have gone to new sites, and that state's energy includes this, on which the methods can differ much. acac is acetylacetonate. Its own record lists a doubt.", "r²SCAN+rVV10": -2.2, "HSE06-D3(BJ)": -2.39, "rev-vdW-DF2": -1.87, "RPBE": -1.07, "ωB97M-V": -2.2}, {"member": "hfac", "note": "[surface] + Hhfac → [Al with 1 hfac] + HF. With 1 hfac, 7 of the surface's own F have gone to new sites, and that state's energy includes this, on which the methods can differ much. hfac is hexafluoroacetylacetonate. Its own record lists a doubt.", "r²SCAN+rVV10": -1.75, "HSE06-D3(BJ)": -1.81, "rev-vdW-DF2": -1.38, "RPBE": -0.47, "ωB97M-V": -1.69}], "agreement": {"margin": 0.03, "all methods but RPBE": {"on_each_member's_sign": {"agree": 5, "disagree": 0, "too_close_to_tell": 1}, "on_each_pair's_order": {"agree": 15, "disagree": 0}}, "all methods": {"on_each_member's_sign": {"agree": 4, "disagree": 1, "too_close_to_tell": 1}, "on_each_pair's_order": {"agree": 14, "disagree": 1}}, "HSE06-D3(BJ) against r²SCAN+rVV10": {"on_each_member's_sign": {"agree": 5, "disagree": 0, "too_close_to_tell": 1}, "on_each_pair's_order": {"agree": 15, "disagree": 0}, "mean_difference": -0.175, "mean_absolute_difference_as_percent_of_the_mean_size": 14.1, "mean_absolute_difference_in_changes_between_members_as_percent_of_their_mean_size": 5.6}, "rev-vdW-DF2 against r²SCAN+rVV10": {"on_each_member's_sign": {"agree": 5, "disagree": 0, "too_close_to_tell": 1}, "on_each_pair's_order": {"agree": 15, "disagree": 0}, "mean_difference": 0.178, "mean_absolute_difference_as_percent_of_the_mean_size": 14.4, "mean_absolute_difference_in_changes_between_members_as_percent_of_their_mean_size": 11.3}, "ωB97M-V against r²SCAN+rVV10": {"on_each_member's_sign": {"agree": 5, "disagree": 0, "too_close_to_tell": 1}, "on_each_pair's_order": {"agree": 15, "disagree": 0}, "mean_difference": 0.03, "mean_absolute_difference_as_percent_of_the_mean_size": 3.8, "mean_absolute_difference_in_changes_between_members_as_percent_of_their_mean_size": 3.5}, "RPBE against r²SCAN+rVV10": {"on_each_member's_sign": {"agree": 4, "disagree": 0, "too_close_to_tell": 2}, "on_each_pair's_order": {"agree": 14, "disagree": 1}, "mean_difference": 0.64, "mean_absolute_difference_as_percent_of_the_mean_size": 51.6, "mean_absolute_difference_in_changes_between_members_as_percent_of_their_mean_size": 34.0}}}]}